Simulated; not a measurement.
{"subject": "A step of wet etching: the Si–Si bond of SiH₂F–SiH₃, attacked in water by H₂O₂ with NH₃, as an oxidant, with 3 further water molecules", "context": "The cluster is a free molecule that stands for one site of silicon, with no lattice to hold it. The etchant is met in the SC-1 clean. Clusters and etchants are crossed systematically, so this needn't be a workable etch, and one step's rate isn't a film's etch rate.", "cluster_smiles": "F[SiH2:1][SiH3:2]", "etchant_smiles": "[OH:3][OH:4].N", "numbered_atoms": "1 is the centre, 2 leaves it, and 3 or an atom like it attacks, and parts from 4. Protons on N, O, S and halogens are free to move, so the names are of the starting forms.", "total_charge": 0, "method": {"search": "A learned potential (OrbMol-v2), with a correction for the solvent that we fitted to DFT, searched at random for the complexes, intermediates and saddles, with protons passing directly or by way of the other molecules. It kept only paths on which the named etchant breaks the named bond, though a water may bind the centre too, and which leave the cluster's other bonds whole. So an attack by another of the molecules, on another bond or on a capping group may be faster. Most of that search ran on a quicker network that we taught to copy the potential, which then refined the lowest. All structures are closed shells, so no path by way of radicals, or of the solid's own electrons and holes, was searched.", "structures_and_vibrations": "B3LYP-D4 in PySCF, in a C-PCM continuum of water with SMD's radii (but at least 2 Å for metals), then converged the lowest candidates, followed each saddle downhill to both its ends by relaxations in short steps, and gave the vibrations, by differences of its forces. Its basis is def2-SVP on H to F, and def2-TZVP on heavier atoms without the main groups' f functions, with diffuse functions on N, chalcogens and halogens. Every structure, vibration and energy here is from DFT or beyond. ", "energies": "Final energies are single points by PySCF, in the def2-TZVPD basis with density fitting, in SMD's continuum of water at 25 °C, with SMD18's radii for Br and I and at least 2 Å for each metal. Elements past Kr have def2's scalar-relativistic core potentials, and there is no other relativity, no spin–orbit coupling and no counterpoise correction. The second continuum is C-PCM, with 1.2 times the van der Waals radii (1.32 Å for H, and at least 2.4 Å for metals) and no surface tensions. The values in a vacuum are on the same structures. There most ions with two or more negative charges don't bind their last electrons, which only the basis holds in. CCSD(T) is a composite estimate of its basis limit in a vacuum, with ωB97M-V's solvation energy added: Hartree–Fock in quadruple zeta, MP2's correlation extrapolated from triple and quadruple zeta (both by PySCF), and Psi4's DLPNO-CCSD(T) less its local MP2 in triple zeta, with its normal cut-offs, but for a tight one on pairs and looser ones on triples. The bases are jun-cc-pV(n+d)Z for H, B to F and Al to Cl, cc-pwCVnZ for the d block, and aug-cc-pwCVnZ less its highest diffuse shell for the heavier p block, with core potentials from Cu on. The d block's outer cores and the heavier p block's d shells are correlated, and other cores are frozen. On 14 small reactions of ours, the local approximation was 0.014 eV (0.6% of their mean size) from canonical CCSD(T) on average, and at most 0.04 eV (3%), and bound every complex a little too weakly.", "charges_and_bond_orders": "Charges, Wiberg's bond orders (both in intrinsic atomic orbitals) and frontier levels are ωB97M-V's in SMD. Atoms are numbered by their lines in that point's own structure, and angles are in degrees.", "free_energies": "A free energy adds to each method's energy the zero-point and thermal terms of a rigid rotor and harmonic oscillator, with Grimme's free-rotor entropy for soft modes, at 1 mol/L. Each state is the lowest arrangement that was found for it, with no symmetry number or entropy of conformers, so values are for one bond. Changes of conformer and of hydrogen bonds, the moves of protons away from an intermediate's centre or within the reactants' and products' complexes, and a metal's uptake of water are all taken to be fast.", "barriers_and_rates": "The barrier is the largest rise in free energy along the path, from the separate reactants, their complex, or any intermediate that is reached before that rise's top. B3LYP-D4, with estimated thermal terms, judges which minima off the path are so reached. But where such a minimum seemed deep enough to raise the barrier, and its way in lay within about 30 kJ/mol of that top, ωB97M-V at 25 °C settles it for all methods. Every method's barrier is along the path that is lowest by ωB97M-V, which needn't be its own lowest. Rates are Eyring's, with no tunnelling or recrossing. The continuum is that of pure water at 25 °C at every temperature, which is a rough stand-in for a hot or concentrated bath, and its own entropy is counted in the energy. Bringing molecules together costs a gas's entropy here, so a barrier from the separate reactants probably grows too fast with temperature, by roughly 15 kJ/mol in 100 K, and these rates give no reliable activation energy."}, "known_errors": "These calculations missed their check against measurements, in every method. On 31 measured rates of molecules in water, ωB97M-V's barriers are 13 kJ/mol (17%) off on average, which is over a hundredfold in rate. It orders 49 of 53 clearly different pairs of molecules' rates rightly, but its differences are about as far off as the measured ones are large. Against 19 etch rates of Si, Ge and their compounds, each taken as one site's barrier, it's 27 kJ/mol (30%) off, and orders only 16 of 21 clear pairs rightly, so it doesn't predict selectivities. Its 22 activation energies are 30 kJ/mol (51%) too low on average. No molecule tested an oxidation, fluoride's attack on Si, or any bond of Si or Ge but Si–O, and nothing tested HfO₂, ZrO₂, a low-k film or any III–V compound but AlN. For Si–Si and Si–H bonds, ωB97M-V's barriers are 4 kJ/mol (5%) off on average against five etch rates of silicon, in baths with no oxidant. In our oxidations by peroxides, ωB97M-V is on average 14 kJ/mol (about 12% of the barrier) above CCSD(T) at 100 highest saddles whose O–O is over 1.7 Å, by up to 49, but on average level with it at 292 shorter ones. So a barrier with a long O–O is probably too high, and its choice between two mechanisms with unlike O–O lengths is unreliable. The products' complex is the lowest oxidised form that was found, which may lie further steps beyond the last saddle. In our own tests, three new searches in place of the one, with an earlier and less thorough way of following them up, moved 102 barriers by 4 kJ/mol (6%) on average, 13 of them by over 10, and by at most 26. Converging and vibrating the structures again in a triple-zeta basis on every atom moved 21 smaller cases' barriers by 1.2 kJ/mol (1.4%) on average, and by at most 4. The forces leave out the grid's response. Adding it, on a finer grid, moved 34 structures' free energies by 0.3 kJ/mol on average (0.4% of a typical barrier), and by at most 3.", "separate_reactants": {"about": "The zero of every level is the cluster alone at 1 mol/L, and the etchant together with its waters at 1 mol/L, each in the continuum. That leaves out the coming together of NH₃ and H₂O₂ from a dilute bath, whose free energy is +3 kJ/mol by ωB97M-V at 1 mol/L, from three waters round each.", "cluster": {"centre": "Si2", "centre's_charge": 0.93, "centre's_neighbours": [{"atoms": "Si2–Si3", "group": "SiH₃, which leaves", "length_ang": 2.348, "bond_order": 0.98, "charge": 0.37}, {"atoms": "Si2–F1", "group": "F", "length_ang": 1.64, "bond_order": 0.6, "charge": -0.6, "hydrogen_bonds_accepted": 0, "angle_from_the_leaving_atom": 109}, {"atoms": "Si2–H4", "group": "H", "length_ang": 1.483, "bond_order": 0.92, "charge": -0.16, "angle_from_the_leaving_atom": 113}, {"atoms": "Si2–H5", "group": "H", "length_ang": 1.483, "bond_order": 0.92, "charge": -0.16, "angle_from_the_leaving_atom": 113}], "highest_filled_eV": -10.294, "lowest_empty_eV": 0.876}, "etchant_with_its_waters": {"molecules": "H₂O₂ + NH₃ + 3 H₂O", "highest_filled_eV": -10.094}}, "mechanism": "oxidation in several steps", "lowest_path_found": [{"point": "the reactants' complex", "molecules": "Si₂H₅F + H₂O₂ + NH₃ + 3 H₂O", "free_energy_at_25_C_kJ_per_mol": {"ωB97M-V": 20.4, "PBE0-D3(BJ)": 22.3, "r²SCAN-D4": 19.0, "LC-ωPBE-D3(BJ)": 22.3, "CCSD(T)": 27.0, "ωB97M-V in C-PCM": 21.0}, "energy_without_thermal_terms_by_ωB97M-V_kJ_per_mol": -30.6, "centre": "Si2", "centre's_charge": 0.9, "centre's_neighbours": [{"atoms": "Si2–Si3", "group": "SiH₃, which leaves", "length_ang": 2.348, "bond_order": 0.97, "charge": 0.35}, {"atoms": "Si2–F1", "group": "F", "length_ang": 1.67, "bond_order": 0.54, "charge": -0.63, "hydrogen_bonds_accepted": 0, "angle_from_the_leaving_atom": 103}, {"atoms": "Si2–H10", "group": "H", "length_ang": 1.477, "bond_order": 0.92, "charge": -0.17, "angle_from_the_leaving_atom": 116}, {"atoms": "Si2–H11", "group": "H", "length_ang": 1.478, "bond_order": 0.92, "charge": -0.17, "angle_from_the_leaving_atom": 117}]}, {"point": "saddle 1", "what": "Between the two ends of its descents, Si2–O4 forms, H15 moves from O4 to O7 and H20 moves from O7 to N6.", "unstable_mode_per_cm": "988i", "that_mode_mostly_changes": ["O7–H20", "N6–H20"], "free_energy_at_25_C_kJ_per_mol": {"ωB97M-V": 31.0, "PBE0-D3(BJ)": 23.8, "r²SCAN-D4": 16.1, "LC-ωPBE-D3(BJ)": 25.9, "CCSD(T)": 44.2, "ωB97M-V in C-PCM": 34.9}, "energy_without_thermal_terms_by_ωB97M-V_kJ_per_mol": -15.9, "centre": "Si2", "centre's_charge": 0.9, "centre's_neighbours": [{"atoms": "Si2–Si3", "group": "SiH₃, which leaves", "length_ang": 2.357, "bond_order": 0.95, "charge": 0.33}, {"atoms": "Si2–F1", "group": "F", "length_ang": 1.709, "bond_order": 0.48, "charge": -0.66, "hydrogen_bonds_accepted": 0, "angle_from_the_leaving_atom": 94}, {"atoms": "Si2–O4", "group": "OH(O)", "length_ang": 2.118, "bond_order": 0.29, "charge": -0.42, "hydrogen_bonds_accepted": 0, "angle_from_the_leaving_atom": 85}, {"atoms": "Si2–H10", "group": "H", "length_ang": 1.481, "bond_order": 0.91, "charge": -0.18, "angle_from_the_leaving_atom": 120}, {"atoms": "Si2–H11", "group": "H", "length_ang": 1.479, "bond_order": 0.92, "charge": -0.17, "angle_from_the_leaving_atom": 120}], "other_changing_bonds": [{"atoms": "O4–H15", "length_ang": 1.089, "bond_order": 0.56}, {"atoms": "N6–H20", "length_ang": 1.268, "bond_order": 0.46}, {"atoms": "O7–H15", "length_ang": 1.378, "bond_order": 0.29}, {"atoms": "O7–H20", "length_ang": 1.239, "bond_order": 0.41}]}, {"point": "intermediate 1", "what": "an adduct", "molecules": "Si₂H₆O₂F⁻ + NH₄⁺ + 3 H₂O", "free_energy_at_25_C_kJ_per_mol": {"ωB97M-V": -0.8, "PBE0-D3(BJ)": 1.5, "r²SCAN-D4": -5.6, "LC-ωPBE-D3(BJ)": 1.3, "CCSD(T)": 6.9, "ωB97M-V in C-PCM": 4.2}, "energy_without_thermal_terms_by_ωB97M-V_kJ_per_mol": -67.3, "centre": "Si2", "centre's_charge": 0.93, "centre's_neighbours": [{"atoms": "Si2–Si3", "group": "SiH₃, which leaves", "length_ang": 2.37, "bond_order": 0.92, "charge": 0.29}, {"atoms": "Si2–F1", "group": "F", "length_ang": 1.763, "bond_order": 0.42, "charge": -0.69, "hydrogen_bonds_accepted": 0, "angle_from_the_leaving_atom": 89}, {"atoms": "Si2–O5", "group": "O(O)", "length_ang": 1.875, "bond_order": 0.44, "charge": -0.53, "hydrogen_bonds_accepted": 2, "angle_from_the_leaving_atom": 86}, {"atoms": "Si2–H10", "group": "H", "length_ang": 1.489, "bond_order": 0.9, "charge": -0.2, "angle_from_the_leaving_atom": 122}, {"atoms": "Si2–H11", "group": "H", "length_ang": 1.49, "bond_order": 0.9, "charge": -0.2, "angle_from_the_leaving_atom": 122}]}, {"point": "saddle 2", "what": "Between the two ends of its descents, Si3–O4 forms, Si2–Si3 breaks, O4–O5 breaks and H15 moves from N6 to O5.", "unstable_mode_per_cm": "410i", "that_mode_mostly_changes": ["O4–O5", "Si3–O4"], "free_energy_at_25_C_kJ_per_mol": {"ωB97M-V": 32.5, "PBE0-D3(BJ)": 21.9, "r²SCAN-D4": -8.2, "LC-ωPBE-D3(BJ)": 51.7, "CCSD(T)": 27.6, "ωB97M-V in C-PCM": 39.9}, "energy_without_thermal_terms_by_ωB97M-V_kJ_per_mol": -28.5, "centre": "Si2", "centre's_charge": 1.08, "centre's_neighbours": [{"atoms": "Si2–Si3", "group": "SiH₃, which leaves", "length_ang": 2.47, "bond_order": 0.7, "charge": 0.27}, {"atoms": "Si2–F1", "group": "F", "length_ang": 1.722, "bond_order": 0.45, "charge": -0.64, "hydrogen_bonds_accepted": 1, "angle_from_the_leaving_atom": 168}, {"atoms": "Si2–O4", "group": "O(O)", "length_ang": 1.716, "bond_order": 0.65, "charge": -0.57, "hydrogen_bonds_accepted": 1, "angle_from_the_leaving_atom": 76}, {"atoms": "Si2–H10", "group": "H", "length_ang": 1.495, "bond_order": 0.84, "charge": -0.23, "angle_from_the_leaving_atom": 94}, {"atoms": "Si2–H11", "group": "H", "length_ang": 1.493, "bond_order": 0.85, "charge": -0.21, "angle_from_the_leaving_atom": 92}], "other_changing_bonds": [{"atoms": "Si3–O4", "length_ang": 2.634, "bond_order": 0.13}, {"atoms": "O4–O5", "length_ang": 1.623, "bond_order": 0.81}]}, {"point": "the products' complex", "molecules": "Si₂H₆O₂F⁻ + NH₄⁺ + 3 H₂O", "free_energy_at_25_C_kJ_per_mol": {"ωB97M-V": -528.6, "PBE0-D3(BJ)": -499.7, "r²SCAN-D4": -518.3, "LC-ωPBE-D3(BJ)": -517.2, "CCSD(T)": -529.4, "ωB97M-V in C-PCM": -527.4}, "energy_without_thermal_terms_by_ωB97M-V_kJ_per_mol": -603.0, "centre": "Si2", "centre's_charge": 1.37, "centre's_neighbours": [{"atoms": "Si2–Si3", "group": "SiH₃(O), which leaves", "length_ang": 3.119, "bond_order": 0, "charge": 1.01}, {"atoms": "Si2–F1", "group": "F", "length_ang": 1.833, "bond_order": 0.39, "charge": -0.66, "hydrogen_bonds_accepted": 1}, {"atoms": "Si2–O4", "group": "O(Si)", "length_ang": 1.767, "bond_order": 0.54, "charge": -1.03, "hydrogen_bonds_accepted": 1}, {"atoms": "Si2–O5", "group": "OH", "length_ang": 1.7, "bond_order": 0.67, "charge": -0.88, "hydrogen_bonds_accepted": 1}, {"atoms": "Si2–H10", "group": "H", "length_ang": 1.481, "bond_order": 0.84, "charge": -0.24}, {"atoms": "Si2–H11", "group": "H", "length_ang": 1.484, "bond_order": 0.85, "charge": -0.23}]}], "barrier": {"at_25_C_kJ_per_mol": {"ωB97M-V": 33.4, "PBE0-D3(BJ)": 23.8, "r²SCAN-D4": 19.0, "LC-ωPBE-D3(BJ)": 51.7, "CCSD(T)": 44.2, "ωB97M-V in C-PCM": 39.9}, "range_over_the_methods_kJ_per_mol": 32.7, "that_range_as_percent_of_ωB97M-V's_barrier": 98, "by_ωB97M-V_it_runs": "from intermediate 1 to saddle 2", "its_parts_by_ωB97M-V_kJ_per_mol": {"energy_in_a_vacuum": 0.6, "the_continuum": 38.2, "zero_point_energy": -6.6, "thermal_enthalpy": -0.4, "minus_T_times_entropy": 1.6}, "the_same_rise_by_the_structures'_B3LYP-D4_kJ_per_mol": 24.2}, "rates": [{"celsius": 25, "barrier_by_ωB97M-V_kJ_per_mol": 33.4, "log10_of_the_rate_per_second_with_1_mol_per_L_of_etchant_with_its_parts_together": {"ωB97M-V": 6.9, "PBE0-D3(BJ)": 8.6, "r²SCAN-D4": 9.5, "LC-ωPBE-D3(BJ)": 3.7, "CCSD(T)": 5.0, "ωB97M-V in C-PCM": 5.8}}, {"celsius": 80, "barrier_by_ωB97M-V_kJ_per_mol": 42.5, "log10_of_the_rate_per_second_with_1_mol_per_L_of_etchant_with_its_parts_together": {"ωB97M-V": 6.6, "PBE0-D3(BJ)": 7.9, "r²SCAN-D4": 8.8, "LC-ωPBE-D3(BJ)": 3.7, "CCSD(T)": 4.8, "ωB97M-V in C-PCM": 5.5}}], "another_path": {"mechanism": "oxidation in several steps", "points": ["the reactants' complex", {"point": "saddle 3", "what": "Between the two ends of its descents, Si2–O4 forms and H21 moves from O5 to N6.", "unstable_mode_per_cm": "786i", "that_mode_mostly_changes": ["N6–H21", "O5–H21"], "free_energy_at_25_C_kJ_per_mol": {"ωB97M-V": 27.8, "PBE0-D3(BJ)": 27.5, "r²SCAN-D4": 20.5, "LC-ωPBE-D3(BJ)": 26.7, "CCSD(T)": 35.9, "ωB97M-V in C-PCM": 33.4}, "energy_without_thermal_terms_by_ωB97M-V_kJ_per_mol": -16.2, "centre": "Si2", "centre's_charge": 0.89, "centre's_neighbours": [{"atoms": "Si2–Si3", "group": "SiH₃, which leaves", "length_ang": 2.346, "bond_order": 0.97, "charge": 0.36}, {"atoms": "Si2–F1", "group": "F", "length_ang": 1.675, "bond_order": 0.53, "charge": -0.63, "hydrogen_bonds_accepted": 0, "angle_from_the_leaving_atom": 104}, {"atoms": "Si2–O4", "group": "OH(O)", "length_ang": 2.396, "bond_order": 0.17, "charge": -0.42, "hydrogen_bonds_accepted": 0, "angle_from_the_leaving_atom": 76}, {"atoms": "Si2–H10", "group": "H", "length_ang": 1.479, "bond_order": 0.92, "charge": -0.17, "angle_from_the_leaving_atom": 117}, {"atoms": "Si2–H11", "group": "H", "length_ang": 1.477, "bond_order": 0.92, "charge": -0.17, "angle_from_the_leaving_atom": 116}], "other_changing_bonds": [{"atoms": "O5–H21", "length_ang": 1.215, "bond_order": 0.42}, {"atoms": "N6–H21", "length_ang": 1.286, "bond_order": 0.45}]}, {"point": "intermediate 2", "what": "an adduct", "molecules": "Si₂H₇O₂F + NH₃ + 3 H₂O", "free_energy_at_25_C_kJ_per_mol": {"ωB97M-V": 17.3, "PBE0-D3(BJ)": 19.7, "r²SCAN-D4": 16.4, "LC-ωPBE-D3(BJ)": 18.9, "CCSD(T)": 24.6, "ωB97M-V in C-PCM": 15.6}, "energy_without_thermal_terms_by_ωB97M-V_kJ_per_mol": -31.6, "centre": "Si2", "centre's_charge": 0.9, "centre's_neighbours": [{"atoms": "Si2–Si3", "group": "SiH₃, which leaves", "length_ang": 2.351, "bond_order": 0.97, "charge": 0.35}, {"atoms": "Si2–F1", "group": "F", "length_ang": 1.685, "bond_order": 0.51, "charge": -0.64, "hydrogen_bonds_accepted": 0, "angle_from_the_leaving_atom": 100}, {"atoms": "Si2–O5", "group": "OH(O)", "length_ang": 2.289, "bond_order": 0.2, "charge": -0.4, "hydrogen_bonds_accepted": 0, "angle_from_the_leaving_atom": 83}, {"atoms": "Si2–H10", "group": "H", "length_ang": 1.481, "bond_order": 0.91, "charge": -0.17, "angle_from_the_leaving_atom": 119}, {"atoms": "Si2–H11", "group": "H", "length_ang": 1.478, "bond_order": 0.92, "charge": -0.17, "angle_from_the_leaving_atom": 118}]}, {"point": "saddle 4", "what": "Between the two ends of its descents, H15 moves from O4 to O7 and H20 moves from O7 to N6.", "unstable_mode_per_cm": "550i", "that_mode_mostly_changes": ["O7–H15", "O4–H15"], "free_energy_at_25_C_kJ_per_mol": {"ωB97M-V": 25.9, "PBE0-D3(BJ)": 23.9, "r²SCAN-D4": 17.7, "LC-ωPBE-D3(BJ)": 23.0, "CCSD(T)": 37.0, "ωB97M-V in C-PCM": 36.1}, "energy_without_thermal_terms_by_ωB97M-V_kJ_per_mol": -16.3, "centre": "Si2", "centre's_charge": 0.91, "centre's_neighbours": [{"atoms": "Si2–Si3", "group": "SiH₃, which leaves", "length_ang": 2.362, "bond_order": 0.94, "charge": 0.32}, {"atoms": "Si2–F1", "group": "F", "length_ang": 1.731, "bond_order": 0.45, "charge": -0.67, "hydrogen_bonds_accepted": 0, "angle_from_the_leaving_atom": 92}, {"atoms": "Si2–O4", "group": "OH(O)", "length_ang": 2.008, "bond_order": 0.35, "charge": -0.45, "hydrogen_bonds_accepted": 0, "angle_from_the_leaving_atom": 87}, {"atoms": "Si2–H10", "group": "H", "length_ang": 1.484, "bond_order": 0.9, "charge": -0.19, "angle_from_the_leaving_atom": 121}, {"atoms": "Si2–H11", "group": "H", "length_ang": 1.481, "bond_order": 0.91, "charge": -0.18, "angle_from_the_leaving_atom": 121}], "other_changing_bonds": [{"atoms": "O4–H15", "length_ang": 1.193, "bond_order": 0.44}, {"atoms": "N6–H20", "length_ang": 1.596, "bond_order": 0.22}, {"atoms": "O7–H15", "length_ang": 1.225, "bond_order": 0.41}, {"atoms": "O7–H20", "length_ang": 1.041, "bond_order": 0.64}]}, "intermediate 1", "saddle 2", "the products' complex"], "barrier_at_25_C_kJ_per_mol": {"ωB97M-V": 33.4, "PBE0-D3(BJ)": 27.5, "r²SCAN-D4": 20.5, "LC-ωPBE-D3(BJ)": 51.7, "CCSD(T)": 37.0, "ωB97M-V in C-PCM": 39.9}}, "net_reaction": {"about": "That bond's reaction with the neutral reagent, between separate molecules in the continuum with no explicit water, each at 1 mol/L but for water, which is pure. The path's own products may differ from these, as by taking up water. Against eight measured equilibria, ωB97M-V's net reactions are 28 kJ/mol (109%) too favourable for the four in which HF replaces a borate's OH, and 6 (47%) off on average for the rest.", "smiles": "F[SiH2][SiH3] + OO >> F[SiH2]O[SiH3] + O", "free_energy_at_25_C_kJ_per_mol": {"ωB97M-V": -535.8, "PBE0-D3(BJ)": -509.3, "r²SCAN-D4": -524.1, "LC-ωPBE-D3(BJ)": -523.8, "CCSD(T)": -546.3, "ωB97M-V in C-PCM": -538.2}, "energy_without_thermal_terms_by_ωB97M-V_kJ_per_mol": -553.5}, "starts_in_the_search": 8958, "series": ["Si–SiH₃, with H or F on the centre, in which what changes is the number of F groups on the centre", "SiH₂F–SiH₃ with each etchant"], "structures_ang": {"the separate cluster": ["F 0.768 0.328 -2.106", "Si 0.997 -0.154 -0.556", "Si -1.007 0.138 0.632", "H 2.106 0.674 -0.023", "H 1.417 -1.574 -0.622", "H -2.090 -0.667 0.011", "H -0.794 -0.316 2.031", "H -1.397 1.571 0.634"], "the reactants' complex": ["F 1.148 -3.757 -0.994", "Si 0.592 -2.343 -0.301", "Si 1.786 -2.216 1.717", "O -1.542 0.067 0.167", "O -0.269 -0.287 0.738", "N -2.439 1.845 1.882", "O -1.368 0.704 -2.488", "O 1.309 1.700 0.048", "O 1.198 1.596 -2.665", "H -0.855 -2.619 -0.191", "H 0.935 -1.352 -1.342", "H 0.889 -2.507 2.866", "H 2.370 -0.863 1.908", "H 2.896 -3.207 1.733", "H -1.436 0.464 -1.531", "H -1.776 2.616 1.997", "H -1.913 0.771 0.844", "H -3.327 2.261 1.589", "H -2.593 1.447 2.812", "H 0.277 1.226 -2.692", "H -1.553 -0.118 -2.967", "H 1.365 1.679 -0.944", "H 0.336 0.478 0.471", "H 1.762 0.892 -3.020", "H 2.208 1.519 0.362"], "saddle 1": ["F -1.778 3.286 -0.626", "Si -1.360 1.667 -0.981", "Si 0.723 2.226 -1.932", "O -0.838 -0.329 -1.462", "O -1.881 -1.288 -1.205", "N 1.624 0.540 1.537", "O 1.137 -1.159 -0.240", "O 0.346 -2.928 1.619", "O -2.001 -1.527 1.463", "H -1.433 1.168 0.412", "H -2.517 1.370 -1.852", "H 1.471 1.091 -2.530", "H 1.591 2.845 -0.891", "H 0.509 3.247 -2.994", "H 0.046 -0.718 -0.957", "H 2.075 0.103 2.345", "H 0.740 0.948 1.855", "H -1.942 -1.323 -0.203", "H 2.224 1.306 1.218", "H 1.414 -0.308 0.618", "H 1.906 -1.282 -0.817", "H 0.233 -3.823 1.267", "H 0.722 -2.393 0.869", "H -1.831 -0.663 1.867", "H -1.177 -2.055 1.624"], "intermediate 1": ["F 2.641 0.765 -3.032", "Si 1.511 0.015 -1.906", "Si 0.699 2.175 -1.365", "O 0.281 -2.090 -0.602", "O 0.265 -0.633 -0.663", "N -2.444 -0.219 -0.491", "O -2.362 0.343 2.282", "O 0.365 0.049 1.970", "O 1.635 -2.417 1.775", "H 0.891 -0.802 -2.985", "H 2.621 -0.623 -1.144", "H -0.464 2.224 -0.434", "H 0.288 2.895 -2.605", "H 1.781 2.992 -0.743", "H 0.821 -2.266 0.212", "H 0.353 -0.091 0.986", "H -2.566 0.016 0.522", "H -2.966 -1.072 -0.718", "H -2.792 0.551 -1.071", "H -1.375 0.313 2.281", "H -1.414 -0.365 -0.665", "H 1.328 -1.530 2.068", "H 0.892 0.850 2.112", "H 2.597 -2.333 1.687", "H -2.589 1.252 2.530"], "saddle 2": ["F -1.572 -1.440 2.253", "Si -1.892 -0.098 1.224", "Si -1.906 1.998 -0.084", "O -0.317 0.548 1.437", "O 0.734 -0.247 2.384", "N 1.930 -1.787 0.369", "O 1.774 1.328 -0.249", "O -0.010 -1.915 -1.657", "O 0.972 0.409 -2.703", "H -2.244 -0.950 0.048", "H -3.068 0.348 2.028", "H -1.045 2.067 -1.301", "H -1.654 3.255 0.682", "H -3.317 2.107 -0.585", "H 1.538 -1.222 1.162", "H 0.120 -0.898 2.779", "H 2.743 -1.302 -0.025", "H 2.224 -2.709 0.707", "H 1.197 -1.895 -0.375", "H 1.856 2.292 -0.196", "H 1.020 1.105 0.341", "H -0.884 -1.738 -1.272", "H 0.254 -1.067 -2.098", "H 1.272 0.809 -1.848", "H 0.275 1.004 -3.020"], "the products' complex": ["F 0.020 -2.658 0.351", "Si -1.023 -1.236 -0.150", "Si -3.341 0.851 -0.126", "O -1.951 0.177 -0.665", "O -0.651 -0.513 1.343", "N 2.624 -1.865 -0.078", "O 0.113 2.029 -1.080", "O 2.400 0.561 -1.450", "O 0.084 2.096 1.705", "H -0.106 -1.087 -1.305", "H -2.181 -2.165 -0.181", "H -3.088 1.846 0.949", "H -4.014 1.548 -1.251", "H -4.262 -0.187 0.414", "H 1.673 -2.257 0.100", "H -0.134 -1.088 1.926", "H 3.160 -2.515 -0.664", "H 2.542 -0.936 -0.566", "H 3.116 -1.742 0.814", "H -0.643 1.400 -1.101", "H 0.187 2.232 -0.119", "H 1.571 1.093 -1.324", "H 3.127 1.185 -1.300", "H 0.956 2.086 2.127", "H -0.177 1.144 1.632"], "saddle 3": ["F 0.770 -0.239 -3.878", "Si 0.586 -0.278 -2.214", "Si 0.448 -2.570 -1.729", "O 0.285 -0.342 0.162", "O -0.644 0.634 0.693", "N -2.803 -0.530 0.201", "O 0.320 3.045 -0.147", "O 0.265 1.058 3.227", "O 2.398 0.219 1.702", "H 1.812 0.431 -1.787", "H -0.659 0.498 -2.055", "H 1.434 -2.958 -0.688", "H 0.709 -3.399 -2.939", "H -0.915 -2.901 -1.233", "H 1.126 -0.152 0.673", "H -0.182 0.941 2.349", "H -3.433 -0.556 1.008", "H -2.609 -1.496 -0.077", "H -3.301 -0.079 -0.572", "H 1.209 2.841 -0.474", "H -1.706 0.088 0.469", "H 1.817 0.621 2.392", "H 0.188 2.003 3.426", "H 2.931 0.953 1.359", "H -0.047 2.170 0.133"], "intermediate 2": ["F 1.638 -3.535 -1.087", "Si 1.041 -2.162 -0.314", "Si -0.985 -3.009 0.526", "O -0.870 0.212 0.219", "O 0.370 -0.261 0.769", "N -2.066 1.191 2.329", "O -0.729 1.295 -2.298", "O 2.033 1.710 0.380", "O 1.808 2.280 -2.258", "H 2.152 -1.914 0.632", "H 0.977 -1.247 -1.473", "H -0.857 -4.481 0.715", "H -2.097 -2.786 -0.435", "H -1.361 -2.411 1.832", "H -0.781 0.897 -1.396", "H -1.571 1.997 2.719", "H -1.357 0.613 1.057", "H -3.021 1.499 2.130", "H -2.130 0.494 3.076", "H 0.875 1.958 -2.359", "H -0.829 0.548 -2.907", "H 2.941 1.427 0.568", "H 1.019 0.503 0.611", "H 1.775 3.229 -2.452", "H 2.025 1.954 -0.584"], "saddle 4": ["F -1.937 3.211 -0.053", "Si -1.761 1.499 -0.238", "Si 0.011 1.773 -1.774", "O -1.525 -0.478 -0.500", "O -2.466 -1.255 0.275", "N 1.783 0.308 1.560", "O 0.613 -1.480 0.016", "O 2.121 -1.848 -2.215", "O -1.293 -1.207 2.732", "H -1.492 1.263 1.202", "H -3.148 1.279 -0.710", "H 0.404 0.552 -2.527", "H 1.224 2.267 -1.063", "H -0.362 2.812 -2.774", "H -0.463 -0.973 -0.276", "H 2.239 -0.087 2.385", "H 1.071 0.961 1.898", "H -2.076 -1.234 1.193", "H 2.486 0.866 1.069", "H 1.114 -0.793 0.617", "H 1.160 -1.620 -0.800", "H 1.831 -1.192 -2.869", "H 1.968 -2.705 -2.644", "H -1.066 -0.274 2.876", "H -0.435 -1.646 2.618"]}, "run_times": ["search by a learned potential (OrbMol-v2) plus a model of solvation (25 atoms): 708 s on 32 vCPUs (AMD EPYC).", "convergence of saddles, with the descents to their ends, by B3LYP-D4 in C-PCM water, in PySCF, 4 runs (25 atoms): 409 to 1,048 s each on 8 vCPUs (AMD EPYC, Intel Xeon).", "relaxation of the lowest candidates by B3LYP-D4 in C-PCM water, in PySCF, 4 runs (25 atoms): 312 to 592 s each on 8 vCPUs (AMD EPYC).", "vibrations by B3LYP-D4 in C-PCM water, in PySCF, 9 runs (17 to 25 atoms): 131 to 742 s each on 16 vCPUs (AMD EPYC, Intel Xeon).", "def2-TZVPD single points in PySCF, in four functionals in SMD water, and in ωB97M-V also in C-PCM and a vacuum, 15 runs (3 to 25 atoms): 18 to 973 s each on 4 vCPUs (AMD EPYC, Intel Xeon).", "search by a learned potential (OrbMol-v2) plus a model of solvation, 4 runs (3 to 9 atoms): 10 to 202 s each on 4 vCPUs (AMD EPYC).", "relaxation of the lowest candidates by B3LYP-D4 in C-PCM water, in PySCF, 5 runs (3 to 17 atoms): 17 to 205 s each on 4 vCPUs (AMD EPYC).", "vibrations by B3LYP-D4 in C-PCM water, in PySCF, 4 runs (3 to 9 atoms): 7 to 114 s each on 4 vCPUs (AMD EPYC).", "search by a learned potential (OrbMol-v2) plus a model of solvation (17 atoms): 508 s on 16 vCPUs (AMD EPYC)."]}